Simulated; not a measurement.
{"material": "amorphous Al₀.₆P₀.₄O₁.₃₈N₀.₃₅ on GaN", "family": "amorphous insulators on GaN and silicon carbide", "design": {"channel": "GaN", "host": "Al", "guest": "P", "share": 0.4, "nitrogen": 0.2}, "what": "band alignment of amorphous Al₀.₆P₀.₄O₁.₃₈N₀.₃₅ on GaN(0001)", "method": "The line-up is the mean of 10 stacks in r²SCAN, and the insulator's edges are the median of 4 vibrating cells in dielectric-dependent PBE0. All were quenched with the learned potential PET-MAD. The channel's edges are HSE06's, with spin–orbit coupling. The code is our DFT code, but for the channel's lattice and spin–orbit shift and the permittivity, which are VASP's. The interfaces are abrupt, with no interlayer. A stack has a gap if r²SCAN gives it over 0.3 eV at its one k-point. The others are averaged in, and the barriers are unsound if they are the majority. The optical permittivity is from r²SCAN in VASP.", "check_against_measurements": {"summary": "Barriers for holes were compared with 18 photoemission values from three groups, mostly of simple oxides on GaN. A change of insulator within one group's values was 0.63 eV off, against 1.03 eV for predicting no change, but among the metal oxides alone it was hardly better than predicting no change. Barriers for electrons failed the same check (1.6 eV off, no better than no change), and oxynitrides, the interface's own dipole and the other properties are unchecked.", "properties": {"barrier for holes": {"bar": "missed, with an error in a change of 0.63 eV, where 0.5 was allowed and predicting no change gives 1.03", "least_change_taken_as_resolved": "0.65 eV"}}, "failed": {"barrier for electrons": "an error in a change of 1.63 eV, against a bar of 0.50 and 1.60 for predicting no change"}}, "known_limit": "Against 12 measured cases on GaN and SiC, ten of this method's conduction edges were within about 0.8 eV, as often high as low. MgO's was about 3 eV too low, and that of an oxide of Al and Ti 1.5 eV too high. So a change in the barrier for electrons between insulators was no better than predicting none.", "caveats": ["By our own rule, a cell is partly crystallised if its cations' strongest Bragg peak is over half a perfect crystal's. Glassy ones have 0.15 to 0.4 of it, and some lie between.", "The hybrid's gaps of these glasses can miss those of real films by about 2 eV either way. Silica's is 9.9 eV against a measured 8.9 (Afanas'ev and Stesmans, 2000), and MgO's barriers on GaN are 2.3 eV for holes and 0.1 for electrons, against a measured 1.2 and 2.8 (Supardan and colleagues, 2019)."], "against_photoemission": "This very pair wasn't compared. In the check's Al₂O₃ on GaN, the insulator's conduction edge over the channel's valence edge is 0.13 eV above the median of 3 series of measurements (whose values span 0.8 eV), and the barrier for holes is within 0.1 eV of the median of 2 series of measurements (whose values span 0.8 eV). In the check's Al₀.₆₄Ti₀.₃₆O₁.₆₈ on GaN, the insulator's conduction edge over the channel's valence edge is 1.55 eV above one group's measured value, and the barrier for holes is 0.66 eV above one group's measured value. Nitrogen moves the valence edge, and this design may miss by another amount.", "percent_of_stacks_with_a_gap": 80.0, "channel_gap_ev": 3.154, "values": {"electron_barrier_ev": 3.406, "hole_barrier_ev": 0.806, "insulator_gap_ev": 7.366, "density_g_cm3": 2.523, "optical_permittivity": 2.516}, "standard_errors_of_sampling": {"electron_barrier_ev": 0.192, "hole_barrier_ev": 0.191, "insulator_gap_ev": 0.07, "density_g_cm3": 0.018, "optical_permittivity": 0.011}, "partly_crystallised_but_counted_with_the_rest": {"stacks": "0 of 10", "cells_of_the_glass": "0 of 4"}, "definitions": "The barrier for holes is the channel's valence edge less the insulator's, and that for electrons is the insulator's conduction edge less the channel's. By our own rule, the glass's valence edge passes over one filled level for every 20 anions, which in oxides usually puts it 0.2 to 0.7 eV under the highest, and with nitrogen can put it further. Its conduction edge passes over up to as many empty levels that are spread over fewer than ten atoms.", "run_times": ["r²SCAN and HSE06 on the channel's crystal in our DFT code (4 atoms): 11 s on 16 vCPUs (Intel Xeon).", "melt, quench and vibrations of the glass with PET-MAD, 6 runs (123 atoms): 1,930 to 3,199 s each on 4 vCPUs (AMD EPYC).", "r²SCAN relaxation of the glass in our DFT code, 4 runs (123 atoms): 199 to 381 s each on 16 vCPUs (Intel Xeon).", "levels of the glass in our DFT code, once with HSE06 and twice with dielectric-dependent PBE0, 4 runs (123 atoms): 286 to 351 s each on 16 vCPUs (Intel Xeon).", "r²SCAN relaxation of the glass in our DFT code, with no result, 2 runs: 347 to 522 s each on 16 vCPUs (Intel Xeon).", "melt and quench of the insulator on the channel with PET-MAD, 10 runs (299 atoms): 943 to 1,891 s each on 16 vCPUs (AMD EPYC, Intel Xeon).", "r²SCAN relaxation of the stack in our DFT code, 10 runs (389 atoms): 384 to 1,148 s each on 16 vCPUs (Intel Xeon)."]}